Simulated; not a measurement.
{"formula": "TiPd6Cu", "space_group": "P4/mmm", "property": "electric field gradients and quadrupole couplings", "method": {"name": "r²SCAN", "program": "our DFT code", "known_error": "In our tests on 74 crystals, 83 quadrupole couplings of various elements lay typically 10% from the measured ones, and within 25% four times in five, though small ones can be far off."}, "notes": ["The gradients are for atoms at rest. Vzz is the tensor's principal value of largest size. A coupling is the size of eQVzz/h, for the isotope's tabulated quadrupole moment Q (Stone, IAEA, INDC(NDS)-0833, 2021). A site's number counts its element's sites in the structure's order."], "caution": "Some of these results are doubtful; see the notes after them.", "structure": {"cell": {"a": 5.495, "c": 3.837}, "sites": [["Ti", "1a", 0, 0, 0], ["Pd", "2f", 0, 0.5, 0], ["Pd", "4k", 0.2495, 0.2495, 0.5], ["Cu", "1c", 0.5, 0.5, 0]], "relaxed_in": "r²SCAN", "starting_structure": "a calculated one from the Alexandria database"}, "values": {"sites": {"Ti": {"Vzz_1e21_V_per_m2": -1.17, "asymmetry": 0.0, "isotope": "49Ti", "quadrupole_coupling_size_MHz": 6.98, "highest_NQR_line_MHz": 1.5}, "Pd1": {"Vzz_1e21_V_per_m2": 8.81, "asymmetry": 0.12, "isotope": "105Pd", "quadrupole_coupling_size_MHz": 141, "highest_NQR_line_MHz": 42.1}, "Pd2": {"Vzz_1e21_V_per_m2": -4.61, "asymmetry": 0.05, "isotope": "105Pd", "quadrupole_coupling_size_MHz": 73.6, "highest_NQR_line_MHz": 22.1}, "Cu": {"Vzz_1e21_V_per_m2": -0.23, "asymmetry": 0.0, "Vzz_axis": "along c", "isotope": "63Cu", "quadrupole_coupling_size_MHz": 1.24, "highest_NQR_line_MHz": 0.622}}}, "ground_state": {"method": "r²SCAN", "program": "our DFT code", "energy_above_hull_meV_per_atom": 19, "magnetic_order": "none"}, "notes_on_the_results": {"notes": ["By Löwdin's projections, Cu's d orbitals hold 9.77 electrons, and dxy + dx²−y² − (dxz + dyz)/2 − dz² is −0.02, with z along the axis of Vzz. These counts move charge from anions to cations, so they compare only between sites with like neighbours, and to about 0.03 electron. A positive imbalance makes Vzz more positive, but uneven p orbitals, which aren't counted, often outweigh it.", "The gradient at Pd1 and Pd2 is what is left of large parts that cancel. In our repeats of gradients over 0.3 × 10²¹ V/m² that passed our other checks, our DFT code's and VASP's sizes differed by over a quarter at 3 of 36 sites of Pd and 12 of 55 of Pt.", "At Ti, Pd1 and Pd2, a coarser mesh of k-points may change the gradient by up to a quarter, or by 0.04 × 10²¹ V/m² where it is small."]}, "run_times": {"this_property": ["Our DFT code, r²SCAN single point with electric field gradients (8 atoms, 3,388 k-points): 21 s on 16 vCPUs (AMD EPYC).", "Our DFT code, r²SCAN single point with electric field gradients (8 atoms, 1,536 k-points): 39 s on 4 vCPUs (AMD EPYC).", "Our DFT code, r²SCAN single point (8 atoms, 784 k-points): 34 s on 4 vCPUs (AMD EPYC).", "Together these used 10 vCPU-minutes."]}}